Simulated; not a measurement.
{"formula": "Ba3WO6", "space_group": "P-1", "property": "band gap", "method": {"name": "HSE06, without phonons or spin–orbit coupling, but for the values that name the coupling", "program": "dft"}, "notes": ["The change that spin–orbit coupling makes to the gap is from HSE06 made self-consistent with it.", "Coordinates of k are in the reciprocal axes of the conventional cell."], "structure": {"cell": {"a": 6.063, "b": 6.54, "c": 8.786, "alpha": 93.57, "beta": 90.07, "gamma": 90.28}, "sites": [["Ba", "2i", 0.2461, 0.2056, 0.2422], ["Ba", "2i", 0.2461, 0.7226, 0.4989], ["Ba", "2i", 0.2488, 0.6782, 0.0348], ["W", "2i", 0.2541, 0.2776, 0.7358], ["O", "2i", 0.0042, 0.4679, 0.7291], ["O", "2i", 0.069, 0.0519, 0.6858], ["O", "2i", 0.1975, 0.2668, 0.9531], ["O", "2i", 0.3074, 0.3223, 0.5255], ["O", "2i", 0.4427, 0.5228, 0.7912], ["O", "2i", 0.4832, 0.8803, 0.2571]], "relaxed_in": "r²SCAN", "starting_structure": "a calculated one from the Materials Project"}, "values": {"band_gap_eV": 4.28, "gap_type": "indirect", "valence_top_at": "zone-boundary point k = (0, 0.5, −0.5)", "conduction_bottom_at": "Γ", "least_direct_gap_eV": 4.35, "least_direct_gap_at": "Γ", "band_gap_with_spin_orbit_eV": 4.27, "least_direct_gap_with_spin_orbit_eV": 4.32}, "ground_state": {"method": "r²SCAN", "program": "dft", "energy_above_hull_meV_per_atom": 37, "band_gap_eV": 3.3, "band_gap_with_spin_orbit_eV": 3.28, "magnetic_order": "none"}, "notes_on_the_results": {"notes": ["The remaining notes are on the crystal's structure and ground state.", "The crystal's relaxation began in space group P1 with 20 atoms in the primitive cell, and ended within 0.03 Å of the higher symmetry of space group P-1.", "The crystal lies 37 meV per atom above another structure of this formula, one built by analogy with a form of Sr₃WO₆, in space group P1."], "on_the_method": {"known_error": "In our tests on 35 oxides of early transition metals to which it gave over 4 eV, HSE06's gap was always wider than the measured one, mostly an edge of absorption, by 1.0 eV on average."}}, "run_times": {"this_property": ["HSE06 single point with band energies, 2 runs (20 atoms): 31 s (12 k-points, bands at 1 k-point) and 53 s (18 k-points, bands at 9 k-points) on 16 vCPUs (AMD EPYC).", "HSE06+SOC single point with band energies (20 atoms, 12 k-points, bands at 1 k-point): 2.1 min on 32 vCPUs (AMD EPYC).", "Together these used 89 vCPU-minutes."]}}